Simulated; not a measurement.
{"formula": "BeThN2", "space_group": "Cmcm", "property": "relaxed structure and formation energy", "method": {"name": "r²SCAN", "program": "our DFT code", "known_error": "On compounds other than oxides and halides in our tests, it missed measured formation enthalpies by 0.06 eV per atom and volumes by 1.6% on average. Its competing phases and elements may have used any of our builds. Put on one zero, their energies agreed within 0.13 meV per atom in nine of ten, but about one magnetic run in fifty ended in another state."}, "notes": ["A learned potential took the relaxation's first steps, and DFT finished it. No distortion of lower symmetry was looked for, except any that an order of spins or orbitals brings, so the crystal may be unstable against one.", "The values with spin–orbit coupling rest on a further run, with no atom moved. All the others leave it out. In our tests on ThN and ThTe, the coupling raised the formation energy by 0.01 eV per atom in our DFT code, but by 0.06 and 0.03 in VASP.", "The hull is built from a list of measured and predicted phases of these elements, in the same method. Most of those were relaxed by a learned potential and then loosely by DFT, which in a few left the potential's cell as it was.", "In our tests the cohesive energies of Th to Cm missed by up to 1 eV per atom.", "A label such as N1 counts that element's sites, in the structure's order.", "The formation energy is relative to hcp Be, fcc Th and N₂ molecules.", "Our list of phases has no other structure of this formula, so none was compared.", "Thorium has no stable isotope, so this crystal is radioactive."], "caution": "Some of these results are doubtful; see the notes after them.", "structure": {"cell": {"a": 3.359, "b": 10.612, "c": 5.293}, "sites": [["Be", "4c", 0, 0.0936, 0.25], ["Th", "4c", 0, 0.3675, 0.25], ["N", "4a", 0, 0, 0], ["N", "4c", 0, 0.6984, 0.25]], "relaxed_in": "r²SCAN", "before_relaxation": {"source": "a calculated one from the Alexandria database", "space_group": "Cmcm", "cell": {"a": 3.362, "b": 10.624, "c": 5.301}, "sites": [["Be", "4c", 0, 0.0948, 0.25], ["Th", "4c", 0, 0.3679, 0.25], ["N", "4a", 0, 0, 0], ["N", "4c", 0, 0.6985, 0.25]]}}, "values": {"formation_energy_eV_per_atom": -1.561, "energy_above_hull_meV_per_atom": 21, "cohesive_energy_eV_per_atom": 6.39, "band_gap_eV": 0.18, "gap_is_direct": false, "least_direct_gap_eV": 0.59, "density_g_per_cm3": 9.47, "volume_Å3_per_atom": 11.79, "magnetic_order": "none", "formation_energy_with_spin_orbit_eV_per_atom": -1.559, "band_gap_with_spin_orbit_eV": 0.1, "least_direct_gap_with_spin_orbit_eV": 0.56, "dimensions_of_bonding": 3, "is_polar": false, "nearest_neighbours_Å": {"Be–N": 1.65, "Th–N": 2.46}, "neighbours": {"Be": "4 N (2 at 1.65 and 2 at 2.01 Å, the nearest two 106° apart) [BeN₄ tetrahedron, uneven bonds, angles 106 to 113°]", "Th": "8 N (2 at 2.46, 4 at 2.56 and 2 at 2.74 Å), 7 Be (1 at 2.91, 2 at 2.93 and 4 at 3.16 Å) and 2 Th at 3.36 Å [1 more N at 3.51 Å]", "N1": "2 Be at 1.65 Å (180° apart) and 4 Th at 2.56 Å", "N2": "2 Be at 2.01 Å (113° apart) and 4 Th (2 at 2.46 and 2 at 2.74 Å)"}, "shortest_distances_of_other_pairs_Å": {"Be–Be": 3.31}, "lowest_mixture_of_other_formulas": [{"formula": "Th3N4", "space_group": "R-3m", "share_of_atoms": 0.583, "formation_energy_eV_per_atom": -1.84, "structure_is_from": "the Materials Project"}, {"formula": "Be3N2", "space_group": "Ia-3", "share_of_atoms": 0.417, "formation_energy_eV_per_atom": -1.219, "structure_is_from": "the Materials Project"}], "energy_above_that_mixture_meV_per_atom": 21}, "measured": ["Measured on BeThN2 (hexagonal): density 9.464 g/cm³ (X-ray density)."], "notes_on_the_results": {"notes": ["With a gap as narrow as this crystal's, r²SCAN can put the wrong valley lowest, as it does in Ge.", "Through its 4 N, Be shares edges with 7 Th, and corners with 4 Be (Be–N–Be 113 to 180°) and 2 Th. Through its 8 N, Th shares faces with 2 Th, edges with 7 Be and 6 Th, and corners with 2 Be and 6 Th.", "The relaxed crystal is itself among the listed phases, one from Alexandria.", "No moments survive from a start with parallel spins.", "The band gap is indirect, from the zone-boundary point k = (0.5, 0.5, 0) to the zone-boundary point k = (0, 1, 0). The least direct gap lies at the zone-boundary point k = (0, 1, 0). Here k is in the reciprocal axes of the conventional cell.", "In r²SCAN, a gap as narrow as this crystal's is often half the real one, or less."]}, "run_times": {"relaxation_and_ground_state": ["The learned potential PET-MAD, first guess at the structure, which DFT may not use (8 atoms): 9 s on 4 vCPUs (AMD EPYC).", "Our DFT code, r²SCAN single point, 5 runs (8 atoms): from 6 s (144 k-points) to 15 s (144 k-points, spin-polarised, light settings) on 4 vCPUs (Intel Xeon), summing to 57 s.", "Our DFT code, r²SCAN relaxation (8 atoms, 432 k-points, 8 steps): 9 s on 16 vCPUs (Intel Xeon).", "Our DFT code, r²SCAN single point with band energies, 2 runs (8 atoms, 216 k-points): 12 s (bands at 9 k-points) and 14 s (bands at 220 k-points) on 4 vCPUs (Intel Xeon).", "Our DFT code, r²SCAN+SOC single point with band energies (8 atoms, 144 k-points, bands at 11 k-points): 14 s on 4 vCPUs (Intel Xeon).", "Together these used 9.5 vCPU-minutes."]}}